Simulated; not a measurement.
{"formula": "C12H10N4O3", "space_group": "P-1", "property": "band gap", "method": {"name": "HSE06, without phonons or spin–orbit coupling, but for the values that name the coupling", "program": "dft", "known_error": ""}, "notes": ["HSE06's band edges were sought on its k-mesh, at points where the ground state's bands lie at or near their edges, and where its own levels pointed to a narrower gap. So a place that symmetry doesn't fix is usually taken from those bands, and is only rough.", "Coordinates of k are in the reciprocal axes of the conventional cell."], "values": {"band_gap_eV": 2.73, "gap_type": "indirect", "valence_top_at": "zone-boundary point k = (0, 0.5, 0)", "conduction_bottom_at": "zone-boundary point k = (0.5, 0.5, 0)", "least_direct_gap_eV": 2.86, "least_direct_gap_at": "near k = (0.33, 0.5, −0.13)", "band_gap_with_spin_orbit_eV": 2.73}, "structure": {"cell": {"a": 6.68, "b": 7.893, "c": 11.266, "alpha": 80.47, "beta": 87.14, "gamma": 67.51}, "sites": [["C", "2i", 0.1469, 0.3146, 0.3843], ["C", "2i", 0.1741, 0.0389, 0.6893], ["C", "2i", 0.2062, 0.0668, 0.5647], ["C", "2i", 0.2312, 0.8586, 0.7478], ["C", "2i", 0.2514, 0.2267, 0.1861], ["C", "2i", 0.2552, 0.1002, 0.1096], ["C", "2i", 0.254, 0.1462, 0.9846], ["C", "2i", 0.2591, 0.3965, 0.1295], ["C", "2i", 0.2587, 0.3149, 0.9317], ["C", "2i", 0.2653, 0.4378, 0.0057], ["C", "2i", 0.3165, 0.7114, 0.6825], ["C", "2i", 0.3405, 0.7539, 0.5599], ["H", "2i", 0.0708, 0.3502, 0.556], ["H", "2i", 0.1025, 0.1575, 0.736], ["H", "2i", 0.2089, 0.8322, 0.8442], ["H", "2i", 0.2542, 0.044, 0.9317], ["H", "2i", 0.2575, 0.4972, 0.184], ["H", "2i", 0.257, 0.3498, 0.8346], ["H", "2i", 0.2726, 0.5704, 0.9671], ["H", "2i", 0.2816, 0.0493, 0.351], ["H", "2i", 0.3641, 0.5681, 0.7251], ["H", "2i", 0.4034, 0.6464, 0.5035], ["O", "2i", 0.0648, 0.484, 0.3498], ["O", "2i", 0.2029, 0.8342, 0.0901], ["O", "2i", 0.3449, 0.8417, 0.2568], ["N", "2i", 0.1464, 0.2472, 0.5048], ["N", "2i", 0.2383, 0.1857, 0.3097], ["N", "2i", 0.2668, 0.9145, 0.1554], ["N", "2i", 0.2882, 0.9274, 0.5019]], "relaxed_in": "r²SCAN+rVV10", "starting_structure": "a measured one from the Crystallography Open Database"}, "ground_state": {"method": "r²SCAN+rVV10", "program": "dft", "energy_above_hull_meV_per_atom": 306, "band_gap_eV": 1.99, "magnetic_order": "none"}, "notes_on_the_results": {"notes": ["Spin–orbit coupling doesn't change the gap in r²SCAN on this structure, and so is taken not to change HSE06's."]}, "run_times": {"this_property": ["HSE06 single point with band energies (58 atoms, 18 k-points, bands at 7 k-points): 27 s on 32 vCPUs (Intel Xeon).", "r²SCAN single point, 2 runs (58 atoms): 14 s (18 k-points) and 57 s (90 k-points) on 16 vCPUs (Intel Xeon).", "r²SCAN single point with band energies, 3 runs (58 atoms, 18 k-points): from 9 s (bands at 37 k-points) to 28 s (bands at 94 k-points) on 16 vCPUs, summing to 52 s.", "r²SCAN+SOC single point with band energies (58 atoms, 18 k-points, with a search for the band edges over many further k-points): 16 s on 16 vCPUs (AMD EPYC).", "Together these used 51 vCPU-minutes.", "Of these, the runs added for a study of the band edges with spin–orbit coupling (methods run: r²SCAN, r²SCAN+SOC) used 37 vCPU-minutes.", "A calculation may also rest on runs that weren't added for it."]}}